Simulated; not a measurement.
{"formula": "MgHfZn2", "space_group": "P4/mmm", "property": "plasma frequency and Fermi velocity", "method": {"name": "r²SCAN", "program": "The DFT code and BoltzTraP2 26.3.1", "known_error": "In our tests on 28 metals, its plasma frequencies missed the measured ones by 13% in the median and were mostly too high, most of all in the magnets Fe and FeSn, at 1.7 and 2.6 times the measured."}, "notes": ["BoltzTraP2 interpolated the bands from 276 irreducible k-points. The sums over the Fermi surface are at 300 K, without spin–orbit coupling. The plasma frequency is Drude's, unscreened. All electrons are taken to have one mean free path λ, which isn't calculated. Correlations that make electrons heavier are left out."], "values": {"plasma_frequency_eV": 5.26, "rms_fermi_velocity_1e5_m_per_s": 6.42, "resistivity_times_mean_free_path_1e-16_ohm_m2": 11.9, "lowest_plasma_frequency_eV": 5.24, "highest_plasma_frequency_eV": 5.3, "resistivity_times_mean_free_path_along_best_axis_1e-16_ohm_m2": 11.6, "resistivity_times_mean_free_path_along_worst_axis_1e-16_ohm_m2": 12.6}, "structure": {"cell": {"a": 3.098, "c": 7.241}, "sites": [["Mg", "1a", 0, 0, 0], ["Hf", "1b", 0, 0, 0.5], ["Zn", "2h", 0.5, 0.5, 0.2438]], "relaxed_in": "r²SCAN", "starting_structure": "a calculated one from the Alexandria database"}, "ground_state": {"method": "r²SCAN", "program": "dft", "energy_above_hull_meV_per_atom": 50, "magnetic_order": "none"}, "notes_on_the_results": {"notes": ["The plasma frequency is 5.24 eV in the ab plane and 5.30 along c, with a root mean square of 5.26. On their own k-mesh, these sums have 0.45 states per eV and atom at the Fermi level.", "The resistivity times λ is 11.6 × 10⁻¹⁶ Ω m² in the ab plane and 12.6 along c, with a harmonic mean of 11.9."]}, "run_times": {"this_property": ["r²SCAN single point with band energies, 3 runs (4 atoms, 648 k-points): from 7 s (bands at 115 k-points) to 10 s (bands at 320 k-points) on 4 vCPUs (AMD EPYC), summing to 25 s.", "BoltzTraP2, band interpolation and Boltzmann transport, 2 runs (4 atoms, 3 bands): 11 s (115 irreducible k-points) and 11 s (276 irreducible k-points) on 4 vCPUs (AMD EPYC).", "Together these used 3.1 vCPU-minutes."]}}